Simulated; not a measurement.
{"molecule": "RhH(PF3)4", "what": "How hydridotetrakis(trifluorophosphine)rhodium ionises, takes up an electron and breaks into ions, in the gas", "formula": "HF12P4Rh", "ligands": {"PF3": "trifluorophosphine"}, "about": "Each species is calculated as one molecule in vacuum, in its lowest form found. Molecules are chosen to fill series, and some have never been made.", "series": ["The ions of MH(PF3)4, in the gas", "The ions of RhH(PF3)ₙ, in the gas", "Ions by the loss of H from MH(PF3)4, in the gas", "Ions by the loss of H from RhH(PF3)ₙ, in the gas", "Ions by the loss of PF3 from MH(PF3)4, in the gas", "Ions by the loss of PF3 from RhH(PF3)ₙ, in the gas"], "method": {"program": "PySCF 2.15.1, with density fitting. Our own code converges most of its orbitals, by direct minimisation, moves the atoms, and does some of its sums in a faster order.", "structures": "Relaxed in ωB97X-D3(BJ) and def2-TZVP (def2-SVP on C and H past 12 atoms), with core potentials beyond Kr, and with diffuse s and p functions for an anion. Differences of its forces gave the harmonic vibrations. Hirshfeld's charges and spins rest on spherical, spin-restricted Hartree–Fock atoms in their ground configurations, with fractional fillings.", "search": "A neutral's shapes, conformers and spins were searched with the learned potential OrbMol-v2, and then with DFT. Each ion was relaxed in its likely spins, first in def2-SVP, from the neutral's structure, from forms that the potential proposed and, with up to 8 atoms, from stretched and bent ones. It's the lowest form that any start reached, even if its bonds changed. Other isomers weren't searched for, and may lie lower.", "energies": "Differences of single points on those structures, with all electrons and scalar relativity (X2C), in x2c-TZVPPall with diffuse s, p and d functions (on H, x2c-TZVPall with a diffuse s). Each electronic state is the lowest found in ωB97X-D3(BJ), and the other methods start from it. Open shells are unrestricted, and so is a singlet where that was found to lower it. The main method is ωB97M-V, whose VV10 term is added after convergence, and B2GP-PLYP is a double hybrid. Each species has the spin that is lowest in ωB97M-V, unless all three other functionals put another lower. PBE0, and r²SCAN more so, tend to spread a hole or an extra electron too widely, which makes such ions too stable. An anion counts only if it holds its electron, in ωB97M-V and at its own structure, since the energy of one that doesn't depends on the basis.", "shared_terms": "Every method's value includes the same spin–orbit shift, from two-component X2C with Boettger's screening, in a split-valence basis, with 30% exact and 70% non-collinear Slater exchange, whose spin part is scaled where a transition metal's spin would otherwise change. In tests that scaling itself lowered a state by up to 0.14 eV (2% of an ionisation energy), and which states had it isn't recorded. The shift can also miss much of a degenerate level's lowering, which matters most in small radicals of heavy metals. Adiabatic values and thresholds are for 0 K, with the same unscaled zero-point energies. Vertical ones have none. An affinity is positive where the anion lies below the neutral.", "neutrals_whose_search_was_refined_in_PBE0-D3(BJ)_in_dft": ["RhH(PF3)4", "Rh(PF3)4", "RhH(PF3)3", "PF3"]}, "checks_against_measurements": ["On 24 measured vertical ionisation energies of transition metals' compounds (d⁰ and d¹⁰ halides and oxides, metallocenes and two carbonyls), ωB97M-V is off by a mean of 0.22 eV (2.3%), which passes the limit of 5% that was set beforehand, as do its trends. It had no case like this one, so this counts as unchecked.", "On 23 measured adiabatic ionisation energies of transition metals' compounds (small oxides, carbonyls, Cp compounds and three monofluorides), ωB97M-V is off by a mean of 0.22 eV (2.9%), which passes the limit of 5% that was set beforehand, as do its trends. It had no case like this one, so this counts as unchecked.", "On 36 measured adiabatic electron affinities of transition metals' compounds (mostly oxides and carbonyls, with only two halides), ωB97M-V is off by a mean of 0.20 eV (9.8%), which passes the limit of 12% that was set beforehand, as do its trends. It had no case like this one, so this counts as unchecked.", "On 14 measured vertical detachment energies (two thirds of them of metal halides' closed-shell anions), ωB97M-V is off by a mean of 0.13 eV (2.7%), but that is too few to judge. It gave no value for 1 more. Its mean signed error is -2.0%, and its largest is 0.22 eV. Its differences between related molecules are 17% off, and 5 of the 5 that are clearly not zero have the right sign. The other methods' mean errors are PBE0-D3(BJ) 11.1% on 14, r²SCAN-D4 15.0% on 14, B2GP-PLYP-D3(BJ) 5.4% on 14, CCSD(T) 1.2% on 14.", "On 16 measured thresholds of dissociative ionisation (of halomethanes, three hydrides and three carbonyls), ωB97M-V is off by a mean of 0.25 eV (2.1%), which passes the limit of 3% that was set beforehand, as do its trends. It had no case like this one, so this counts as unchecked.", "Vertical affinities and the other thresholds have no check of their own."], "check_of_the_search": "120 of these molecules, of up to 25 atoms, were drawn at random and calculated again from other starts, with twice the search. Of 63 main-group ones, 59 kept their ionisation energies and adiabatic affinity within 0.05 eV (about 0.5% of an ionisation energy), and in 1 a value changed by over 0.2 eV or only one search found the ion. Of 57 with a transition metal, 54 kept their ionisation energies and adiabatic affinity within 0.05 eV (about 0.5% of an ionisation energy), and in none a value changed by over 0.2 eV or only one search found the ion.", "check_in_a_second_code": "Psi4 1.11 repeated ωB97M-V's single points for 56 small molecules drawn at random, from its own first guess and with no search for the electronic state. Of 99 adiabatic ionisation energies and affinities, 88 agree within 0.02 eV (about 0.2% of an ionisation energy, or 1% of an affinity), and 9 differ by over 0.1 eV. In 8 of those Psi4's total energies are the higher, as they would be if it stopped in a higher state. The median difference is 0.3 meV. ", "ionisation": {"vertical_ionisation_energy": {"eV": {"ωB97M-V": 9.49, "PBE0-D3(BJ)": 9.38, "r²SCAN-D4": 9.22, "B2GP-PLYP-D3(BJ)": 9.74}, "agreement": "They agree on its sign, and span 0.52 eV (5% of ωB97M-V's).", "of_which_eV": {"spin–orbit": -0.04}}, "adiabatic_ionisation_energy": {"eV": {"ωB97M-V": 8.29, "PBE0-D3(BJ)": 8.2, "r²SCAN-D4": 8.15, "B2GP-PLYP-D3(BJ)": 8.51}, "agreement": "They agree on its sign, and span 0.36 eV (4% of ωB97M-V's).", "of_which_eV": {"zero-point": 0.03, "spin–orbit": 0.0}}, "the_ion's_relaxation_from_the_neutral's_structure_in_ωB97M-V_eV": -1.27, "the_orbital_that_is_emptied_in_ωB97M-V": {"percent_on": {"Rh 4d": 46, "P 3p": 21, "P 3s": 15, "F 2p": 12, "beyond the free atoms' filled and partly filled shells": 6}, "rms_radius_Å": 1.8, "without_that_electron_it_is_a": "doublet"}}, "attachment": {"adiabatic_electron_affinity": {"eV": {"ωB97M-V": 1.01, "PBE0-D3(BJ)": 1.08, "r²SCAN-D4": 1.2, "B2GP-PLYP-D3(BJ)": 1.02}, "agreement": "They agree on its sign, and span 0.19 eV (19% of ωB97M-V's).", "of_which_eV": {"zero-point": 0.13, "spin–orbit": 0.0}}, "anion's_vertical_detachment_energy": {"eV": {"ωB97M-V": 2.47, "PBE0-D3(BJ)": 2.61, "r²SCAN-D4": 2.59, "B2GP-PLYP-D3(BJ)": 2.6}, "agreement": "They agree on its sign, and span 0.14 eV (6% of ωB97M-V's).", "of_which_eV": {"spin–orbit": 0.0}}, "the_extra_electron's_orbital_in_the_relaxed_anion_in_ωB97M-V": {"percent_on": {"P 3p": 34, "Rh 4d": 19, "H 1s": 15, "F 2p": 12, "P 3s": 10, "beyond the free atoms' filled and partly filled shells": 9}, "rms_radius_Å": 2.2, "without_that_electron_it_is_a": "singlet"}, "notes": ["At the neutral's structure, RhH(PF3)4⁻ isn't bound in these calculations, so no vertical affinity is given."]}, "breaking": {"a_threshold_is": "The least energy that an electron has to bring, for two parts at rest in their lowest forms. An ion can appear later than that, since no barrier or rate of breaking is calculated, and attachment happens only at the molecule's resonances, which aren't calculated either. A negative threshold means that the step gives out energy. To break a bond into neutrals or an ion pair, an electron usually has to excite the molecule first, which can take several eV more than the energy given. Only the breaks that are listed were calculated, and another, such as one within a ligand or the loss of H2 or HX, may need less.", "breaks": [{"parts": [{"species": "Rh(PF3)4", "name": "tetrakis(trifluorophosphine)rhodium", "spins": {"Rh(PF3)4": "doublet", "Rh(PF3)4⁺": "singlet", "Rh(PF3)4⁻": "singlet"}, "in_ωB97M-V_eV": {"adiabatic ionisation energy": 6.82, "adiabatic electron affinity": 3.88}}, {"species": "H", "name": "hydrogen atom", "spins": {"H": "doublet", "H⁺": "singlet", "H⁻": "singlet"}, "in_ωB97M-V_eV": {"adiabatic ionisation energy": 13.45, "adiabatic electron affinity": 0.76}}], "thresholds": [{"bond dissociation energy at 0 K": "RhH(PF3)4 → Rh(PF3)4 + H", "eV": {"ωB97M-V": 3.25, "PBE0-D3(BJ)": 3.09, "r²SCAN-D4": 3.12, "B2GP-PLYP-D3(BJ)": 3.2}, "agreement": "They agree on its sign, and span 0.16 eV (5% of ωB97M-V's).", "of_which_eV": {"zero-point": -0.24, "spin–orbit": 0.0}}, {"dissociative ionisation": "e⁻ + RhH(PF3)4 → Rh(PF3)4⁺ + H + 2 e⁻", "eV": {"ωB97M-V": 10.07, "PBE0-D3(BJ)": 9.98, "r²SCAN-D4": 10.06, "B2GP-PLYP-D3(BJ)": 10.15}, "agreement": "They agree on its sign, and span 0.17 eV (2% of ωB97M-V's).", "of_which_eV": {"zero-point": -0.17, "spin–orbit": 0.0}, "dissociation_energy_of_RhH(PF3)4⁺_into_these_in_ωB97M-V_eV": 1.78}, {"dissociative ionisation": "e⁻ + RhH(PF3)4 → Rh(PF3)4 + H⁺ + 2 e⁻", "eV": {"ωB97M-V": 16.7, "PBE0-D3(BJ)": 16.73, "r²SCAN-D4": 16.73, "B2GP-PLYP-D3(BJ)": 16.78}, "agreement": "They agree on its sign, and span 0.08 eV (0% of ωB97M-V's).", "of_which_eV": {"zero-point": -0.24, "spin–orbit": 0.0}, "dissociation_energy_of_RhH(PF3)4⁺_into_these_in_ωB97M-V_eV": 8.41}, {"dissociative attachment": "e⁻ + RhH(PF3)4 → Rh(PF3)4⁻ + H", "eV": {"ωB97M-V": -0.64, "PBE0-D3(BJ)": -0.69, "r²SCAN-D4": -0.68, "B2GP-PLYP-D3(BJ)": -0.94}, "agreement": "They agree on its sign, and span 0.30 eV (47% of ωB97M-V's).", "of_which_eV": {"zero-point": -0.27, "spin–orbit": 0.0}, "dissociation_energy_of_RhH(PF3)4⁻_into_these_in_ωB97M-V_eV": 0.37}, {"dissociative attachment": "e⁻ + RhH(PF3)4 → Rh(PF3)4 + H⁻", "eV": {"ωB97M-V": 2.48, "PBE0-D3(BJ)": 2.51, "r²SCAN-D4": 2.44, "B2GP-PLYP-D3(BJ)": 2.69}, "agreement": "They agree on its sign, and span 0.25 eV (10% of ωB97M-V's).", "of_which_eV": {"zero-point": -0.24, "spin–orbit": 0.0}, "dissociation_energy_of_RhH(PF3)4⁻_into_these_in_ωB97M-V_eV": 3.49}, {"ion pair": "e⁻ + RhH(PF3)4 → Rh(PF3)4⁺ + H⁻ + e⁻", "eV": {"ωB97M-V": 9.31, "PBE0-D3(BJ)": 9.4, "r²SCAN-D4": 9.38, "B2GP-PLYP-D3(BJ)": 9.65}, "agreement": "They agree on its sign, and span 0.34 eV (4% of ωB97M-V's).", "of_which_eV": {"zero-point": -0.17, "spin–orbit": 0.0}}]}, {"parts": [{"species": "RhH(PF3)3", "name": "hydridotris(trifluorophosphine)rhodium", "spins": {"RhH(PF3)3": "singlet", "RhH(PF3)3⁺": "doublet", "RhH(PF3)3⁻": "doublet"}, "in_ωB97M-V_eV": {"adiabatic ionisation energy": 8.31, "adiabatic electron affinity": 1.94}}, {"species": "PF3", "name": "phosphorus trifluoride", "spins": {"PF3": "singlet", "PF3⁺": "doublet", "PF3⁻": "doublet"}, "in_ωB97M-V_eV": {"adiabatic ionisation energy": 11.4, "adiabatic electron affinity": -0.36}}], "thresholds": [{"bond dissociation energy at 0 K": "RhH(PF3)4 → RhH(PF3)3 + PF3", "eV": {"ωB97M-V": 1.29, "PBE0-D3(BJ)": 1.41, "r²SCAN-D4": 1.48, "B2GP-PLYP-D3(BJ)": 1.53}, "agreement": "They agree on its sign, and span 0.24 eV (19% of ωB97M-V's).", "of_which_eV": {"zero-point": -0.08, "spin–orbit": 0.0}}, {"dissociative ionisation": "e⁻ + RhH(PF3)4 → RhH(PF3)3⁺ + PF3 + 2 e⁻", "eV": {"ωB97M-V": 9.61, "PBE0-D3(BJ)": 9.71, "r²SCAN-D4": 9.84, "B2GP-PLYP-D3(BJ)": 10.17}, "agreement": "They agree on its sign, and span 0.56 eV (6% of ωB97M-V's).", "of_which_eV": {"zero-point": -0.04, "spin–orbit": -0.01}, "dissociation_energy_of_RhH(PF3)4⁺_into_these_in_ωB97M-V_eV": 1.32}, {"dissociative ionisation": "e⁻ + RhH(PF3)4 → RhH(PF3)3 + PF3⁺ + 2 e⁻", "eV": {"ωB97M-V": 12.69, "PBE0-D3(BJ)": 12.59, "r²SCAN-D4": 12.5, "B2GP-PLYP-D3(BJ)": 12.79}, "agreement": "They agree on its sign, and span 0.29 eV (2% of ωB97M-V's).", "of_which_eV": {"zero-point": -0.05, "spin–orbit": 0.0}, "dissociation_energy_of_RhH(PF3)4⁺_into_these_in_ωB97M-V_eV": 4.4}, {"dissociative attachment": "e⁻ + RhH(PF3)4 → RhH(PF3)3⁻ + PF3", "eV": {"ωB97M-V": -0.65, "PBE0-D3(BJ)": -0.57, "r²SCAN-D4": -0.63, "B2GP-PLYP-D3(BJ)": -0.53}, "agreement": "They agree on its sign, and span 0.12 eV (18% of ωB97M-V's).", "of_which_eV": {"zero-point": -0.15, "spin–orbit": 0.0}, "dissociation_energy_of_RhH(PF3)4⁻_into_these_in_ωB97M-V_eV": 0.36}, {"dissociative attachment": "e⁻ + RhH(PF3)4 → RhH(PF3)3 + PF3⁻", "eV": {"ωB97M-V": 1.66, "PBE0-D3(BJ)": 1.62, "r²SCAN-D4": 1.65, "B2GP-PLYP-D3(BJ)": 1.88}, "agreement": "They agree on its sign, and span 0.26 eV (16% of ωB97M-V's).", "of_which_eV": {"zero-point": -0.16, "spin–orbit": 0.0}, "dissociation_energy_of_RhH(PF3)4⁻_into_these_in_ωB97M-V_eV": 2.67}, {"ion pair": "e⁻ + RhH(PF3)4 → RhH(PF3)3⁺ + PF3⁻ + e⁻", "eV": {"ωB97M-V": 9.97, "PBE0-D3(BJ)": 9.91, "r²SCAN-D4": 10.01, "B2GP-PLYP-D3(BJ)": 10.51}, "agreement": "They agree on its sign, and span 0.60 eV (6% of ωB97M-V's).", "of_which_eV": {"zero-point": -0.12, "spin–orbit": -0.01}}]}], "notes": ["In ωB97M-V the lowest dissociative ionisation here is e⁻ + RhH(PF3)4 → RhH(PF3)3⁺ + PF3 + 2 e⁻, at 9.61 eV. Another is lower in B2GP-PLYP-D3(BJ).", "In ωB97M-V the lowest dissociative attachment here is e⁻ + RhH(PF3)4 → RhH(PF3)3⁻ + PF3, at -0.65 eV. Another is lower in PBE0-D3(BJ), r²SCAN-D4 and B2GP-PLYP-D3(BJ)."]}, "structures": [{"species": "RhH(PF3)4", "spin": "singlet", "in_ωB97X-D3(BJ)": {"parts": [{"part": "Rh", "count": 1, "Hirshfeld_charge_e": -0.02}, {"part": "H", "count": 1, "distances_Å": {"Rh–H": 1.593}, "Hirshfeld_charge_e": -0.05}, {"part": "PF3", "count": 1, "distances_Å": {"Rh–P": 2.215}, "Hirshfeld_charge_e": 0.05}, {"part": "PF3", "count": 3, "distances_Å": {"Rh–P": 2.204}, "Hirshfeld_charge_e": 0.01}], "angles_degrees": {"H–Rh–P": [82, 180], "P–Rh–P": [98, 118, 119]}, "zero_point_energy_eV": 1.394, "atoms_Å": "Rh 0.000 0.000 0.000; H 0.895 -0.539 -1.202; F -2.785 0.572 1.600; P -1.240 0.739 1.680; F -1.184 2.250 2.047; F -1.010 0.143 3.098; F 3.037 -0.507 1.095; P 1.969 0.593 0.795; F 2.879 1.531 -0.059; F 2.058 1.366 2.154; F -1.977 2.292 -1.264; P -0.878 1.230 -1.606; F 0.057 2.141 -2.463; F -1.613 0.523 -2.789; F -1.212 -2.792 -1.165; P -0.591 -2.121 0.101; F 0.495 -3.205 0.395; F -1.658 -2.585 1.149"}}, {"species": "RhH(PF3)4⁺", "spin": "doublet", "⟨S²⟩_in_ωB97M-V": 0.75, "starts_relaxed": {"by the learned potential": 24, "by DFT": 3}, "in_ωB97X-D3(BJ)": {"parts": [{"part": "Rh", "count": 1, "Hirshfeld_charge_e": 0.11, "Hirshfeld_spin": 0.64}, {"part": "H", "count": 1, "distances_Å": {"Rh–H": 1.585}, "Hirshfeld_charge_e": -0.04, "Hirshfeld_spin": 0.01}, {"part": "PF3", "count": 1, "distances_Å": {"Rh–P": 2.303}, "Hirshfeld_charge_e": 0.21, "Hirshfeld_spin": 0.04}, {"part": "PF3", "count": 2, "distances_Å": {"Rh–P": 2.262}, "Hirshfeld_charge_e": 0.24, "Hirshfeld_spin": 0.08}, {"part": "PF3", "count": 1, "distances_Å": {"Rh–P": 2.255}, "Hirshfeld_charge_e": 0.23, "Hirshfeld_spin": 0.15}], "angles_degrees": {"H–Rh–P": [80, 81, 89, 175], "P–Rh–P": [96, 97, 101, 156]}, "zero_point_energy_eV": 1.428, "atoms_Å": "Rh 0.000 0.000 0.000; H 0.956 -0.718 -1.041; F -2.742 0.506 1.804; P -1.276 0.954 1.663; F -1.446 2.485 1.572; F -0.769 0.795 3.108; F 3.051 0.418 1.023; P 1.891 1.184 0.371; F 2.563 1.771 -0.881; F 1.804 2.431 1.272; F -2.325 1.554 -1.665; P -0.809 1.263 -1.684; F -0.238 2.689 -1.822; F -0.627 0.728 -3.113; F -1.624 -2.023 -1.922; P -1.216 -1.856 -0.448; F -0.525 -3.196 -0.159; F -2.570 -2.057 0.255"}}, {"species": "RhH(PF3)4⁻", "spin": "doublet", "⟨S²⟩_in_ωB97M-V": 0.76, "starts_relaxed": {"by the learned potential": 20, "by DFT": 3}, "in_ωB97X-D3(BJ)": {"parts": [{"part": "Rh", "count": 1, "Hirshfeld_charge_e": -0.08, "Hirshfeld_spin": 0.32}, {"part": "H", "count": 1, "distances_Å": {"Rh–H": 1.639}, "Hirshfeld_charge_e": -0.11, "Hirshfeld_spin": 0.08}, {"part": "PF3", "count": 1, "distances_Å": {"Rh–P": 2.488}, "Hirshfeld_charge_e": -0.28, "Hirshfeld_spin": 0.44}, {"part": "PF3", "count": 2, "distances_Å": {"Rh–P": 2.178}, "Hirshfeld_charge_e": -0.18, "Hirshfeld_spin": 0.06}, {"part": "PF3", "count": 1, "distances_Å": {"Rh–P": 2.164}, "Hirshfeld_charge_e": -0.17, "Hirshfeld_spin": 0.03}], "angles_degrees": {"H–Rh–P": [84, 85, 179], "P–Rh–P": [95, 118, 121]}, "zero_point_energy_eV": 1.264, "atoms_Å": "Rh 0.000 0.000 0.000; H -0.625 1.079 -1.064; F 1.982 -2.422 0.637; P 0.993 -1.627 1.599; F 1.126 -2.793 2.772; F 2.056 -0.701 2.339; F -0.804 -1.713 -2.665; P -1.125 -1.484 -1.129; F -1.194 -3.029 -0.750; F -2.686 -1.306 -1.344; F 2.211 0.486 -2.327; P 1.907 0.660 -0.781; F 2.262 2.204 -0.736; F 3.328 0.162 -0.289; F -2.512 1.542 1.430; P -0.962 1.220 1.526; F -0.972 0.865 3.077; F -0.522 2.732 1.712"}}], "run_times": ["ωB97X-D3(BJ) relaxations of a neutral species, with its vibrations, and its single points in four functionals and with spin–orbit coupling, and its ions at that structure, its Hartree–Fock orbitals and its dipole in small fields, in PySCF, 3 runs (14 to 18 atoms): 2,380 to 6,106 s each on 16 vCPUs (AMD EPYC).", "search over the ions' shapes, conformers and spins, with the learned potential OrbMol-v2, 4 runs (4 to 18 atoms): 19 to 104 s each on 4 vCPUs (AMD EPYC).", "ωB97X-D3(BJ) relaxations of a cation, with its vibrations, and its single points in four functionals and with spin–orbit coupling, in PySCF, 3 runs (14 to 18 atoms): 2,788 to 9,648 s each on 16 vCPUs (AMD EPYC, Intel Xeon).", "ωB97X-D3(BJ) relaxations of an anion, with its vibrations, and its single points in four functionals and with spin–orbit coupling, in PySCF, 3 runs (14 to 18 atoms): 2,880 to 6,966 s each on 16 vCPUs (AMD EPYC).", "ωB97X-D3(BJ) relaxations of a neutral species, with its vibrations, and its single points in four functionals and with spin–orbit coupling, and its ions at that structure, its Hartree–Fock orbitals and its dipole in small fields, in PySCF, 2 runs (1 to 4 atoms): 6 to 63 s each on 4 vCPUs (AMD EPYC).", "ωB97X-D3(BJ) relaxations of a cation, with its vibrations, and its single points in four functionals and with spin–orbit coupling, in PySCF, 2 runs (1 to 4 atoms): 4 to 135 s each on 4 vCPUs (AMD EPYC).", "ωB97X-D3(BJ) relaxations of an anion, with its vibrations, and its single points in four functionals and with spin–orbit coupling, in PySCF, 2 runs (1 to 4 atoms): 4 to 226 s each on 4 vCPUs (AMD EPYC)."]}